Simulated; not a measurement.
{"formula": "Fe2Zn11", "space_group": "I-43m", "property": "plasma frequency and Fermi velocity", "method": {"name": "r²SCAN", "program": "The DFT code and BoltzTraP2 26.3.1", "known_error": "In our tests on 28 metals, its plasma frequencies missed the measured ones by 13% in the median and were mostly too high, most of all in the magnets Fe and FeSn, at 1.7 and 2.6 times the measured."}, "notes": ["BoltzTraP2 interpolated the bands from 165 irreducible k-points. The sums over the Fermi surface are at 300 K, without spin–orbit coupling. The plasma frequency is Drude's, unscreened. All electrons are taken to have one mean free path λ, which isn't calculated. Correlations that make electrons heavier are left out.", "These are the figures of the magnetic order that is given, and can change much with that order.", "The remaining notes are on the crystal's structure and ground state.", "r²SCAN puts the magnetic metals Cr, Fe and Co too low in energy beside many of their compounds, so one that has been made can seem unstable, most of all where that element is among its competing phases.", "r²SCAN can give a metal moments that are too large, or that the real one lacks, and can choose the wrong order."], "caution": "The crystal's structure or ground state is in some doubt; see the notes after the results.", "structure": {"cell": {"a": 8.911}, "sites": [["Fe", "8c", 0.1727, 0.1727, 0.1727], ["Zn", "8c", 0.3927, 0.3927, 0.3927], ["Zn", "12e", 0.3546, 0, 0], ["Zn", "24g", 0.1909, 0.1909, 0.456]], "relaxed_in": "r²SCAN", "starting_structure": "a guess, made by putting other elements into another crystal's structure, and relaxing or resizing it with learned potentials"}, "values": {"plasma_frequency_eV": 3.7, "rms_fermi_velocity_1e5_m_per_s": 4.11, "resistivity_times_mean_free_path_1e-16_ohm_m2": 28.0, "spin_polarisation_of_current_percent": 86}, "ground_state": {"method": "r²SCAN", "program": "dft", "energy_above_hull_meV_per_atom": 13, "magnetic_order": "ferromagnetic", "kind_of_order_is_decided_in_this_method": false}, "notes_on_the_results": {"notes": ["The mean plasma frequency is 3.56 eV for the majority spin and 0.99 eV for the minority spin, which add in squares. In these sums the two spins have 0.05 and 0.38 states per eV and atom, with root-mean-square velocities of 11.9 and 1.17 × 10⁵ m/s. With one relaxation time, the current's spin polarisation is 86%, in favour of the majority spin.", "The remaining notes are on the crystal's structure and ground state.", "The magnetic order is undecided, since the lowest states are too close to rank with confidence."]}, "run_times": {"this_property": ["r²SCAN single point with band energies, 7 runs (26 atoms, 256 k-points, spin-polarised): from 33 s (bands at 16 k-points) to 4.1 min (bands at 320 k-points) on 16 vCPUs (AMD EPYC), summing to 15 min.", "BoltzTraP2, band interpolation and Boltzmann transport, 4 runs (26 atoms): from 25 s (21 bands, 16 irreducible k-points) to 39 s (20 bands, 165 irreducible k-points) on 4 vCPUs (AMD EPYC), summing to 2.2 min.", "Together these used 4.1 vCPU-hours."]}}